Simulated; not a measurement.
{"formula": "Sc3Rh", "space_group": "Pnma", "property": "optical response and colour of a metal", "method": {"name": "r²SCAN", "program": "dft", "known_error": "In our tests on 21 metals, its reflectance near 633 nm missed the measured one by 4 percentage points in the median, but by 19 to 28 in copper, TiN and AuAl₂, and in an earlier test by 38 in VN."}, "notes": ["The spectrum is that of independent particles, without local fields or spin–orbit coupling. The free electrons' damping isn't calculated, but taken as 0.1 eV. The transitions between bands are smeared by 0.1 eV, and their lifetimes, which would smooth peaks and dips, are left out.", "A reflectance is a flat surface's at normal incidence, and the colour is that of its mirror reflection in daylight. They and ε are means over polarisations. The film is free-standing and has that mean ε, and the sunlight is AM1.5G. The sphere is far smaller than the wavelength, and a value for a range is a mean over photon energy. The dip is the lowest clear local minimum from 390 to 750 nm, and its place is only rough.", "The lowest plasmon is taken as the first energy at which ε₁ rises through zero with an ε₂ under 2, or under 5 if that zero is sharp. The strongest peak of energy loss can lie far higher. Over 8 eV ε₁ often grazes zero, so the plasmon can be many eV wide, and another zero could have counted. Its energy hasn't been tested against measurement."], "values": {"unscreened_plasma_energy_of_free_electrons_eV": 1.83, "least_unscreened_plasma_energy_over_polarisations_eV": 1.71, "polarisation_of_plasmon_and_onset": "along b", "lowest_plasmon_eV": 11.77, "interband_onset_eV": null, "reflectance_percent": {"450 nm": 42, "550 nm": 50, "633 nm": 54, "650 nm": 54}, "permittivity_at_633_nm": {"ε1": -1.3, "ε2": 19}, "dip_in_reflectance": {"wavelength_nm": 460, "reflectance_percent": 42}, "interband_ε2": {"0.5 eV": 57, "0.75 eV": 39, "1 eV": 31, "1.25 eV": 23, "1.5 eV": 23, "2 eV": 18, "3 eV": 14, "5 eV": 6.1}, "plasmonic_quality_−ε1/ε2_at_633_nm": 0.07, "colour_CIELAB": {"L*": 76, "a*": 1, "b*": 8, "C*": 8}, "sunlight_absorbed_by_an_opaque_piece_percent": 47, "daylight_through_a_10_nm_film_percent": 29, "width_of_hyperbolic_range_eV": 0.0, "absorption_of_a_small_sphere_in_water_um2_per_um3": {"400 to 700 nm": 17, "700 to 1350 nm": 5.6}, "mean_interband_ε2_from_800_to_2500_nm": 32}, "structure": {"cell": {"a": 6.642, "b": 8.48, "c": 6.061}, "sites": [["Sc", "4c", 0.0333, 0.25, 0.1043], ["Sc", "8d", 0.1806, 0.0563, 0.6817], ["Rh", "4c", 0.4024, 0.25, 0.9732]], "relaxed_in": "r²SCAN", "starting_structure": "a calculated one, made by putting other elements into a structure from the Materials Project or the Crystallography Open Database and relaxing it with the learned potential PET-OMat"}, "ground_state": {"method": "r²SCAN", "program": "dft", "energy_above_hull_meV_per_atom": 9, "magnetic_order": "none"}, "notes_on_the_results": {"notes": ["The free electrons' plasma energy is 1.83 eV (1.7 along a, 2.0 along b and 1.8 along c). The plasmon is given for light polarised along b, where the crystal conducts best. That polarisation's ε₁ first rises through zero at 0.16 eV, but with an ε₂ of 206 that is too damped to count as a plasmon. The lowest zero that is sharp, or has little loss, is the plasmon at 11.77 eV.", "For light polarised along b, the ε₂ of the transitions between bands is already over 1 at 0.3 eV, the lowest energy that is looked at, so no onset is given. A clear window, in which it stays under 1 just above the plasmon, is looked for only where the plasmon lies under 5 eV.", "At 633 nm, by axis, ε is −5.6 + 20i along a, 1.8 + 19i along b and 0.00 + 17i along c. Depending on the polarisation, it reflects 60% along a, 51% along b and 51% along c, a contrast of 9 points.", "The absorption of a small sphere of it in water has no strong, clear peak between 0.5 and 5 eV, but rises to 86 μm² per μm³ by 5 eV. The sphere's plasmon needs ε₁ near −3.5 and a small ε₂.", "From 0.53 eV to 1.37 eV, ε₁ is negative for one polarisation and positive for another, and that is the widest of several such stretches. But to count as hyperbolic it has to be larger in size than ε₂ in both, and no such range is 0.05 eV wide. Within that stretch it comes nearest at 0.80 eV, where ε is 10 + 33i along a, −7.9 + 39i along b and −2.6 + 38i along c."]}, "run_times": {"this_property": ["r²SCAN single point with independent-particle optics (16 atoms, 200 k-points, 100-point k-mesh for the optics, 278 bands, k·p interpolation between the k-points): 62 s on 16 vCPUs (AMD EPYC)."]}}